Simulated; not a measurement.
{"formula": "GdTaO4", "space_group": "C2/c", "property": "barrier to an ion's migration", "of": {"ion": "O", "charge": -2, "mechanism": "vacancy", "path": "the easiest"}, "method": {"name": "r²SCAN in a supercell, on paths from nudged elastic bands in the learned potential PET-OMat", "program": "The DFT code, with UPET 0.3.1 and ASE 3.30 for the paths", "known_error": "For doubly charged ions in magnets we have compared only two barriers with measurements, and r²SCAN+U was within the measured range for Co in CoO, and 0.4 eV above it for Ni in NiO, where half of that came from a saddle that ended in a higher electronic state."}, "notes": ["The barrier is the least energy, above the lowest form of one isolated vacancy, at which the hops that were found join into an endless path. The energy to make the vacancy, its binding to other defects, and zero-point motion are left out.", "The supercell has 72 atoms and repeats every 10.2 Å, with the crystal's lattice held. The vacancy is made by removing O²⁻, against a uniform background charge, so no polaron goes with it.", "The potential's own figures come from structures that the learned potential PET-OMat relaxed and DFT didn't. The potential was trained on PBE, and has no notion of charge.", "Within one search, any second potential only recalculates the energies, with no atom moved, and its figures aren't given here.", "An element's sites are numbered in the order in which the structure lists them.", "The search follows a limited number of forms and hops, and can miss a lower path.", "Fixed settings of the search for hops, unless a run says otherwise: BFGS relaxes the defect's forms to 0.015 eV/Å or for 150 steps, whichever comes first. Each hop is first relaxed halfway along, in up to 5 of the roomiest ways past the atoms in between. Only hops that may bear on a barrier, and a few more, get a band, by one of those ways. Another way gets one only if its middle lies below that band's top, so a lower way can be missed. A band starts with 5 to 9 images between its ends, and has springs of 1 eV/Å² and the improved tangent. FIRE moves it to 0.3 eV/Å or for 25 steps, and then, with its top image climbing and looser limits for the others, to 0.04 eV/Å or for 80 steps. A band that passes a resting place is split there. A top image that hasn't settled is then moved on its own, by BFGS. A hop is given up if its ends relax to other places, if over 0.12 eV/Å is left on its top image, or if an atom jumps over 2.2 Å between images. In a larger cell BFGS relaxes each form and saddle to 0.01 eV/Å or for 110 steps, with a saddle kept from moving along its band. Any band still running 120 minutes into the search is stopped, and so is any relaxation at 180 minutes.", "Fixed settings of DFT's correction of a hop: it takes up to 10 quasi-Newton steps, which start from the potential's force constants and move no atom over 0.2 Å. They end once the next is predicted to change the energy by under 0.02 eV, or 0.06 after the last that is allowed, and that change is added. A saddle whose first forces reach 0.15 eV/Å (rms) is also tested by a step off it, if any step is left.", "The values leave out spin–orbit coupling.", "The remaining notes are on the crystal's structure and ground state.", "In a wide-gap oxide of Ti, V, Nb, Ta, Mo or W, the gap in r²SCAN is typically 0 to 15% below the measured edge of absorption, by our tests.", "r²SCAN can choose the wrong magnetic order, or give one to a crystal that really has none."], "caution": "Some of these results are doubtful; see the notes after them.", "structure": {"cell": {"a": 7.053, "b": 11.089, "c": 5.087, "beta": 130.35}, "sites": [["Gd", "4e", 0, 0.1317, 0.25], ["Ta", "4e", 0, 0.6006, 0.25], ["O", "8f", 0.1547, 0.2916, 0.6608], ["O", "8f", 0.2394, 0.4685, 0.2074]], "relaxed_in": "r²SCAN", "starting_structure": "a calculated one from the Materials Project"}, "values": {"barrier_eV": 0.64, "path_crosses_the_crystal": "along [101]", "hops_calculated_in_DFT": [{"between": "O1 and O1", "length_Å": 2.93, "saddle_above_the_lowest_form_eV": 0.64}, {"between": "O1 and O1", "length_Å": 2.86, "direction": "along [2 0 −1]", "saddle_above_the_lowest_form_eV": 0.64}, {"between": "O2 and O2", "length_Å": 2.64, "direction": "in the bc plane", "saddle_above_the_lowest_form_eV": 0.8}], "energy_above_the_lowest_form_eV": {"O1": 0.0, "O2": 0.39}, "neighbours_of_the_moving_ion": {"at_the_limiting_saddle": "1 Ta at 1.78 Å and 4 O at 2.61 to 2.91 Å", "nearest_other_atom_there": "Gd at 3.03 Å", "nearest_Ta_there_had_they_not_moved": "1.41 Å", "nearest_Ta_when_it_is_on_its_lattice_site": "1 at 1.86 Å"}, "by_the_learned_potential_alone": {"barrier_without_size_correction_eV": null, "energies_along_the_limiting_hop_without_size_correction_eV": [0.0, 0.22, 0.53, 0.65, 0.53, 0.22, 0.0], "limiting_hop_bows_by_Å": 0.3}}, "ground_state": {"method": "r²SCAN", "program": "dft", "energy_above_hull_meV_per_atom": 0, "magnetic_order": "antiferromagnetic"}, "notes_on_the_results": {"notes": ["As the potential relaxes it in this supercell, without DFT, the vacancy is lowest at O1. It is 0.06 eV higher at O2.", "The barrier isn't corrected for the strain between the defect and its periodic copies, which is often worth 0.1 eV. The potential's correction, from a cell of 288 atoms (15.1 Å), wasn't applied, since the potential misses r²SCAN's energy for a form or saddle here by over 0.2 eV. By a sum over point charges, the charge's interaction with its copies makes the barrier too high by about 0.5 eV divided by the static permittivity, which wasn't calculated.", "The supercell's net moment is 0.0 μB with the vacancy at rest, and 0.0 at the saddle. Each was started from one pattern of spins, and other states of the spins or orbitals, which weren't searched, could shift the barrier.", "On the potential's vacancy and saddle, r²SCAN found forces of 0.13 eV/Å (rms). Relaxing them in r²SCAN moved atoms by up to 0.07 Å. That took 1 step for the vacancy and 1 step for the saddle.", "Of 17 candidate hops, the potential has a finished band for 9. With no correction for the cell's size, it has the limiting hop's top at 0.65 eV. The lowest hops that this calculation left to the potential are one from O2 to O2, of 2.67 Å, with its top at 0.65 eV; one from O1 to O2, of 2.70 Å, at 0.94 eV; one from O1 to O2, of 2.89 Å, at 1.05 eV. Those with no finished band include one from O2 to O2, of 3.41 Å in the ac plane, whose roughly relaxed middle lies at 2.30 eV.", "Joining hops into one network in all three directions takes 1.03 eV, by a calculation that rests partly on structures which only the potential relaxed.", "The potential's own barrier has no value, since the top of a hop that may decide the barrier changes from 0.80 to 0.44 eV between supercells of 72 and 288 atoms. Taken as they stand, its energies give 0.65 eV in this supercell. PET-OMat takes no spins as input, and learned mostly from parallel ones."]}, "run_times": {"this_property": ["The learned potential PET-OMat, relaxations and nudged elastic bands for a vacancy's hops, then single points of the smaller cell in MACE-MPA-0 (71 atoms, at least 9 paths, minima and saddles relaxed again with 287 atoms): 7.4 min on 16 vCPUs (AMD EPYC).", "The learned potential PET-OMat, finite-difference Hessian to precondition DFT's steps, 5 runs (71 atoms): 58 to 67 s each on 4 vCPUs (AMD EPYC), summing to 5.2 min.", "r²SCAN single point, 13 runs (71 atoms, 1 k-point, spin-polarised, charged cell): 43 to 68 s each on 4 vCPUs (AMD EPYC), summing to 12 min.", "Together these used 3.1 vCPU-hours."]}}